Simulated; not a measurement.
{"formula": "BaMnO2At", "space_group": "Cmcm", "property": "magnetic ground state among collinear orders", "method": {"name": "r²SCAN+U+rVV10 (U = 1.7 eV on Mn)", "program": "dft", "known_error": "On oxides and halides with a U in our tests, it told rightly whether a magnet has a net moment or is an antiferromagnet in 158 of 184, missed measured ordered moments by 0.3 μB on average, and gave an order to 10 of 11 that really have none."}, "notes": ["The moments are spins alone, and a site's is that within a sphere whose radius is about 0.4 of its atom's shortest bond.", "The values with spin–orbit coupling rest on a further run, with no atom moved and the spins started along c. All the others leave it out.", "Nearly all the compounds of At from which the hull is built are copies of like elements' compounds, so a missing competing phase is likelier than usual.", "Spin–orbit coupling, left out unless a result names it, is strong in At. In our r²SCAN tests it raised four astatides' formation energies by 0.2 eV per At atom, lowered KAtF₄'s by as much, and narrowed the astatides' gaps by up to 0.9 eV.", "In our tests on oxides, the gap in r²SCAN with a U missed measured ones by 0.5 eV on average, and was about as often too wide as too narrow.", "With spin–orbit coupling a gap in r²SCAN+U+rVV10 is usually too narrow, so it needn't be nearer the real one than the gap without."], "caution": "Some of these results are doubtful; see the notes after them.", "structure": {"cell": {"a": 6.17, "b": 14.222, "c": 5.572}, "sites": [["Ba", "4c", 0, 0.1028, 0.25], ["Mn", "4c", 0, 0.495, 0.25], ["O", "8e", 0.2911, 0, 0], ["At", "4c", 0, 0.7355, 0.25]], "relaxed_in": "r²SCAN+U+rVV10 (U = 1.7 eV on Mn)", "starting_structure": "a guess, made by putting other elements into another crystal's structure, with its cell estimated from like compounds, by learned potentials and a fit to DFT's volumes"}, "values": {"magnetic_order": "antiferromagnetic", "kind_of_order_is_decided_in_this_method": true, "net_moment_μB_per_formula_unit": 0.0, "site_moments_μB": {"Mn": [3.24, -3.24]}, "with_spin_orbit": {"sizes_of_spin_moments_μB": {"Mn": 3.23}}, "without_it_on_the_same_k_points": {"sizes_of_spin_moments_μB": {"Mn": 3.24}}, "list_of_orders": [{"order": "spins opposed in all of the Mn–Mn pairs at 2.80 Å, all at 6.16 Å and half at 7.75 Å", "energy_meV_per_magnetic_atom": -38}, {"order": "the ground state's order (spins opposed in all of the Mn–Mn pairs at 2.80 Å, none at 6.16 Å and none at 7.75 Å)", "energy_meV_per_magnetic_atom": -38}, {"order": "spins opposed in all of the Mn–Mn pairs at 2.80 Å, none at 6.16 Å and all at 7.75 Å", "energy_meV_per_magnetic_atom": -38}, {"order": "spins opposed in half of the Mn–Mn pairs at 2.80 Å, none at 6.16 Å and all at 7.75 Å", "energy_meV_per_magnetic_atom": -21}, {"order": "parallel spins", "energy_meV_per_magnetic_atom": 0}]}, "ground_state": {"method": "r²SCAN+U+rVV10", "program": "dft", "energy_above_hull_meV_per_atom": 6}, "notes_on_the_results": {"notes": ["By their coarse meshes of k-points, the list's energies can be several meV off.", "Spins are opposed in all of the Mn–Mn pairs at 2.79 Å. The spins form alternating (001) layers, 2.8 Å apart.", "This is the lowest state found from 14 collinear starts. The list's distances and energies, per Mn, are from rougher runs with fewer k-points, on the structure relaxed from parallel spins. With the two compared states relaxed and with the full k-points, this state lies 39 meV per Mn below parallel spins. The order that is lowest in the list has no final run to set against this one, so the pattern of the opposed spins is in doubt. The list leaves out further states, from −21 up.", "The electrons with a U may settle in several states, and this is the lowest that a search found in this cell."]}}